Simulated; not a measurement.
{"formula": "ScHfAu2Ga2", "space_group": "P-6m2", "property": "surface energy and work function", "of": {"face": "(0 0 0 1)", "termination": "half a plane of Sc, with Au at 1.51 Å beneath it as cut"}, "method": {"name": "r²SCAN on a slab", "program": "dft", "known_error": "In our r²SCAN tests, work functions were 0.2 eV too low on average and up to 0.7 (37 faces of 16 crystals), and five elements' mean surface energies within 21% of measurement; compounds' are untested."}, "notes": ["The surface stress is rough: in our test on one face of a metal, it went from 0.8 to 1.9 N/m with the mesh and the thickness.", "The cut leaves half of one plane on each side, and a face that ends in a whole plane can have very different values.", "The cut breaks 18.1 Sc–Au (2.94 Å), 18.1 Sc–Ga (3.16 Å), 6.0 Au–Au (3.02 Å) and 6.0 Sc–Hf (3.29 Å) bonds per nm², for the two new faces together.", "The slab is bare and stoichiometric. A learned potential (PET-OMat) chose its cut and starting positions, from which r²SCAN relaxed it. A reconstruction may have been missed, and no other thickness was tried.", "The values leave out spin–orbit coupling."], "structure": {"cell": {"a": 4.371, "c": 6.578}, "sites": [["Sc", "1a", 0, 0, 0], ["Hf", "1b", 0, 0, 0.5], ["Au", "2h", "1/3", "2/3", 0.2296], ["Ga", "2i", "2/3", "1/3", 0.2891]], "relaxed_in": "r²SCAN", "starting_structure": "a calculated one from the Open Quantum Materials Database", "slab": {"atoms": 24, "thickness_A": 13.2, "surface_cell": {"a": 4.37, "b": 7.57, "gamma": 90.0}}}, "values": {"surface_energy_J_per_m2": 1.37, "work_function_eV": 2.66, "tensile_surface_stress_averaged_over_directions_N_per_m": -0.6, "outer_atoms_move_out_from_slab_middle_A": {"Sc": -0.4}}, "ground_state": {"method": "r²SCAN", "program": "dft", "energy_above_hull_meV_per_atom": 20, "magnetic_order": "none"}, "notes_on_the_results": {"notes": ["Another cut of this face gives 1.28 J/m², as the mean of its two sides."]}, "run_times": {"this_property": ["The learned potential PET-OMat, first guess at the structure, which DFT may not use (6 atoms): 8 s on 4 vCPUs (AMD EPYC).", "The learned potential PET-OMat, screening and relaxations of candidate slabs, 3 runs (at most 112 atoms): from 53 s (1 face) to 4.2 min (12 faces) on 16 vCPUs (AMD EPYC), summing to 5.9 min.", "r²SCAN relaxation in a fixed cell, 5 runs (cell with vacuum): from 15 s (12 atoms, 81 k-points, 4 steps) to 87 s (48 atoms, 30 k-points, 8 steps) on 16 vCPUs, summing to 4.5 min.", "r²SCAN single point, 4 runs: from 66 s (12 atoms, 169 k-points, cell with vacuum) to 4.8 min (6 atoms, 2,106 k-points) on 4 vCPUs (Intel Xeon), summing to 9.9 min.", "r²SCAN single point, 6 runs: from 41 s (12 atoms, 1,040 k-points) to 3.6 min (30 atoms, 78 k-points, cell with vacuum) on 16 vCPUs, summing to 9.0 min.", "Together these used 5.8 vCPU-hours.", "These runs were for 5 cuts of its faces together."]}}